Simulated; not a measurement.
{"material": "rutile TiO₂ with 3 Sb for Ti and 1 Li for Ti in 16 formula units, in the lowest arrangement found, stress-free", "wanted": "its energy against competing phases", "series": ["rutile TiO₂ with 3 M for Ti and 1 Li for Ti in 16 formula units, in the lowest arrangement found, stress-free: M changes"], "method": "Plane-wave PAW DFT in VASP 6.6.1 (a patched build, r10), at 0 K and without spin, in a neutral periodic cell, Ti₁₂Sb₃LiO₃₂. It has a cutoff of 600 eV, mostly the GW potentials, a correction for Pulay stress, and 8 k-points, moved a quarter of a step off Γ. The learned potential PET-MAD relaxed all 90 distinct arrangements of the added and missing atoms. It then searched for distortions from 222 shaken starts, and PBEsol relaxed its lowest 6 minima and went on from the lowest. The arrangements had two searches, of which the second and longer favoured symmetric ones, and replaced the first only if PBEsol put it 3 meV per formula unit lower. As the cell repeats, its added Sb and Li atoms form an endless network of sites under 4.7 Å apart. Each functional relaxed the atoms and the lattice itself, and went on downhill wherever a vibration at Γ was unstable, alone or with a strain, whose stiffness was taken from the learned potential. So only distortions with this cell's period were tried. Each other phase has its own search and relaxations, in a cell and on a k-mesh of its own. The α-PbO₂-type cell had no test of its vibrations in DFT. HSE06's energies are for the r²SCAN+rVV10 structures, as PBEsol's on a fine k-mesh plus the hybrid's change from it on a coarse one.", "definitions": "A formula unit is that of the undoped host, TiO₂, with its share of any added or missing atoms. Energies have no zero-point or thermal part, and no surfaces. A cell's framework is the bonds of the cations on Ti's sites, up to 1.3 times each one's mean length. The cell counts as its phase while it keeps most of the ideal framework's bonds, gains few others, and keeps roughly its shape, so it may be tilted, distorted, or rebuilt around a dopant. Coordinations are Hoppe's effective ones.", "known_errors": ["Against measurements, where the first method is judged by marks that were set beforehand.", "The enthalpy from undoped rutile to anatase, brookite and α-PbO₂-type TiO₂, in r²SCAN+rVV10, PBEsol, the LDA and HSE06: 3 changes are off by 169%, 287%, 240% and 305% of their mean size (mark 50%); the sign is right in 0, 0, 0 and 0 of 3 (mark 100%). That misses.", "Every method here puts undoped anatase, brookite and α-PbO₂-type TiO₂ below rutile, though all three are measured to lie above it.", "In four cases, finer k-meshes moved these energies by up to 1.5 meV per formula unit (6% of that difference), and HSE06's by up to 4 meV (1% of that one).", "A doped cell is one arrangement, and not an average over them. So the arrangement, and the cell's shape, can decide the sign of a change, and of a trend with the share.", "The learned potential slightly favours polar forms. Of the first 135 cells that were searched again from another seed, two ended lower, by 1 and 4 meV per formula unit. "], "the anatase phase's energy over the rutile one's, in meV per formula unit": {"r²SCAN+rVV10": 78.2, "PBEsol": 16.1, "LDA": 48.5, "HSE06": -7.8, "methods_agree_on_the_sign": "no"}, "the α-PbO₂-type phase's energy over the rutile one's, in meV per formula unit": {"r²SCAN+rVV10": 2.7, "PBEsol": 5.1, "LDA": -2.6, "HSE06": 18.8, "methods_agree_on_the_sign": "no"}, "changes": {"from": "rutile TiO₂, stress-free", "the anatase phase's energy over the rutile one's, in meV per formula unit": {"r²SCAN+rVV10": 82.5, "PBEsol": 78.9, "LDA": 83.1, "HSE06": 83.5, "methods_agree_on_the_sign": "yes"}, "the α-PbO₂-type phase's energy over the rutile one's, in meV per formula unit": {"r²SCAN+rVV10": 29.3, "PBEsol": 27.5, "LDA": 25.9, "HSE06": 25.0, "methods_agree_on_the_sign": "yes"}}, "each_phase_in_r²SCAN+rVV10": {"rutile": {"space_group": "C2", "a_b_c_A": [4.613, 4.61, 2.987], "volume_per_formula_unit_A3": 31.76, "mean_bond_A_and_coordination": {"Ti": [1.948, 5.7], "Sb": [1.98, 6.0], "Li": [2.059, 6.0]}, "framework's_bonds": {"ideal": 96, "lost": 0, "new": 0}, "largest_shift_from_an_ideal_site_A": 0.14, "HSE06_gap_eV": 3.51}, "anatase": {"space_group": "C2", "a_b_c_A": [3.808, 3.808, 9.637], "volume_per_formula_unit_A3": 34.94, "mean_bond_A_and_coordination": {"Ti": [1.943, 5.8], "Sb": [1.967, 6.0], "Li": [2.071, 5.7]}, "framework's_bonds": {"ideal": 96, "lost": 0, "new": 0}, "largest_shift_from_an_ideal_site_A": 0.2, "HSE06_gap_eV": 4.27}, "α-PbO₂-type": {"space_group": "C2", "a_b_c_A": [4.564, 5.533, 4.941], "volume_per_formula_unit_A3": 31.19, "mean_bond_A_and_coordination": {"Ti": [1.939, 5.5], "Sb": [1.98, 6.0], "Li": [2.076, 5.6]}, "framework's_bonds": {"ideal": 96, "lost": 0, "new": 0}, "largest_shift_from_an_ideal_site_A": 0.15, "HSE06_gap_eV": 3.94}}, "run_times": ["a search with the learned potential PET-MAD, 3 runs (48 atoms): 209 to 279 s each on 16 vCPUs (Intel Xeon).", "a search with the learned potential PET-MAD, 3 runs (48 atoms): 349 to 496 s each on 32 vCPUs (AMD EPYC, Intel Xeon).", "PBEsol relaxation in VASP, 21 runs (48 atoms): 105 to 1,012 s each on 32 vCPUs (AMD EPYC, Intel Xeon).", "PBEsol forces on displaced atoms in VASP, 19 runs (48 atoms): 1,329 to 3,642 s each on 32 vCPUs (AMD EPYC, Intel Xeon).", "r²SCAN+rVV10 relaxation in VASP, 4 runs (48 atoms): 681 to 2,118 s each on 32 vCPUs (AMD EPYC).", "PBEsol permittivity and Born charges by perturbation theory in VASP, 3 runs (48 atoms): 2,819 to 3,200 s each on 32 vCPUs (AMD EPYC).", "r²SCAN+rVV10 forces on displaced atoms in VASP, 11 runs (48 atoms): 1,129 to 2,385 s each on 32 vCPUs (AMD EPYC, Intel Xeon).", "r²SCAN+rVV10 relaxation under constant forces in VASP, 2 runs (48 atoms): 1,946 to 2,237 s each on 32 vCPUs (AMD EPYC).", "r²SCAN+rVV10 levels on a fine mesh in VASP (48 atoms): 1,477 s on 32 vCPUs (AMD EPYC).", "PBEsol relaxation under constant forces in VASP (48 atoms): 636 s on 32 vCPUs (Intel Xeon).", "PBEsol levels on a fine mesh in VASP, 4 runs (48 atoms): 866 to 1,101 s each on 32 vCPUs (AMD EPYC).", "LDA relaxation in VASP, 3 runs (48 atoms): 122 to 620 s each on 32 vCPUs (AMD EPYC, Intel Xeon).", "LDA forces on displaced atoms in VASP, 6 runs (48 atoms): 238 to 1,662 s each on 32 vCPUs (AMD EPYC, Intel Xeon).", "LDA permittivity and Born charges by perturbation theory in VASP (48 atoms): 5,823 s on 32 vCPUs (Intel Xeon).", "LDA relaxation under constant forces in VASP (48 atoms): 766 s on 32 vCPUs (AMD EPYC).", "LDA levels on a fine mesh in VASP (48 atoms): 711 s on 32 vCPUs (Intel Xeon).", "HSE06 single point in VASP, 3 runs (48 atoms): 1,136 to 1,680 s each on 32 vCPUs (AMD EPYC, Intel Xeon).", "dielectric-dependent hybrid single point in VASP (48 atoms): 1,339 s on 32 vCPUs (Intel Xeon)."]}